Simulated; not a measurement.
{"fragment": "N2", "formula": "N2", "covered_by": "CH2CHCH2*, 3 in the cell, or 2.9 a nm²", "face": "Ir(111)", "about": "Part of a network of reactions for the thermal atomic layer deposition of Ir on itself. The slab was cut from the crystal at rev-vdW-DF2's lattice (a = 3.859 Å), and is 11.1 Å thick, with its lowest 67% of atoms held. In rev-vdW-DF2's tests of this slab with Cl, CO and an adatom, a finer k-mesh than the energies' moved an energy of adsorption by up to 0.02 eV (1.0%), a wider cell (where the site was the same) by 0.05 eV (2.3%), and more held layers by 0.06 eV (2.9%), where the percentages are of those energies' mean size.", "method": "Plane-wave PAW DFT in our DFT code. rev-vdW-DF2 made the structures and vibrations, from starts that learned potentials proposed, and r²SCAN+rVV10, optB88-vdW and RPBE are single points on those structures. optB88-vdW is close kin to rev-vdW-DF2, so their agreement shows little. RPBE has no dispersion, so it binds large fragments too weakly, to the slab and to each other. A star marks what is adsorbed. Energies are electronic, with no zero-point energy unless they say so. PET-MAD ran with D3 dispersion. The slab is Ir96, with its lowest 64 atoms held, in a cell of 1.03 nm² by 27.5 Å, with a dipole correction. Its k-mesh is 2×2 shifted for structures and 3×3 shifted for energies, which are extrapolated from a Gaussian smearing of 0.2 eV. Each energy had a search for lower electronic states. rev-vdW-DF2's also tested for a magnet, and the other methods have spin only where it found one. In a bond or a structure the slab's atoms are marked (s) and the layer's (l), and z is from the slab's highest atom under the layer alone. Atoms count as bonded within 1.22 times the sum of their covalent radii plus 0.1 Å, and hollows of different stacking aren't told apart. Wavenumbers are with the slab held still, so by the reduced mass the stretch of a bond to one of its atoms is too low, by up to about half where that atom is much the lighter. The layer is held still too, so the stretch of a heavy atom's bond to one of its light atoms can be several times too low. The layer's copies are spectators, and whatever the equation names is added to them. Every structure has that same count, which stay whole on the slab but are arranged anew, and its energy is taken against the layer alone, as its own search arranged it, which needn't be the lowest way. What is added can squeeze the spectators into the rest of a small cell, which can cost more than on a wide face at this coverage. Only a metal atom that is added, bare or in a complex, may bond to spectators, and not if one of its ligands is their like. Any other bond to one counts as another species, and so as another step. Whether such a layer would form, or last at a process's temperature, isn't tested here.", "the_layer_alone_in_rev-vdW-DF2": {"copies_by_their_bonds": {"C to 1 Ir (×3)": 3}}, "known_errors": ["Against 9 binding energies of H, O and small molecules on Ru, Rh and Ir, derived from measurements, the mean absolute error was 0.33 eV (29% of the mean size) in rev-vdW-DF2, 0.49 (43%) in r²SCAN+rVV10, 0.33 (29%) in optB88-vdW and 0.29 (25%) in RPBE. In rev-vdW-DF2, all of them were too strong. RPBE's error is mostly that of NH₃ and two alkanes, which it binds too weakly or not at all. In rev-vdW-DF2, 7 differences between them of over 0.2 eV (0.61 on average) were 25% off, and 100% had the right sign. So rev-vdW-DF2 missed our pass mark (0.2 eV and 25%, with differences under 50% off and 85% right in sign). Trends between faces are barely tested. No measured case had a halogen, a precursor or a large ligand, or was on Mo or a compound.", "That check is of clean faces. Among spectators only two values were checked, water's binding among O on Ru and CO's barrier to burning among O on Rh (with 0.44 of a layer, against the measured 0.5), and the mean absolute error was 0.18 eV (20% of the mean size) in rev-vdW-DF2, 0.33 (37%) in r²SCAN+rVV10, 0.18 (21%) in optB88-vdW and 0.27 (30%) in RPBE. These are too few for a pass.", "A lower arrangement may exist. A fragment that is no step's reactant has seldom had such a start.", "Of 161 random states and tops on covered faces, a search twice as long from another seed found one lower by over 0.1 eV for 29 (18%), by 1.12 eV at most, and only a higher one for 25. It found one for 1 of the 2 that had none.", "In 14 random cases with no spin in the narrower cells, VASP's r²SCAN+rVV10 gave the saddles' heights over their two ends within 0.008 eV of this program's on average (1.0% of their mean size), and 0.04 eV at worst."], "search": "The learned potential PET-MAD relaxed 72 starts, and then 32 changes to the lowest. Another learned potential relaxed the lowest again. DFT relaxed 5 of the proposed structures.", "reaction": "N2(g) → N2*", "its_energy_eV": {"covered": {"rev-vdW-DF2": -0.53, "r²SCAN+rVV10": -0.71, "optB88-vdW": -0.49, "RPBE": 0.23, "range": "0.94 eV, 192% of their mean size (0.22 eV without RPBE)", "signs": "differ, but only by RPBE's"}, "clean": {"rev-vdW-DF2": -0.62, "r²SCAN+rVV10": -0.77, "optB88-vdW": -0.6, "RPBE": -0.18}}, "rise_from_the_clean_face_eV": {"rev-vdW-DF2": 0.1, "r²SCAN+rVV10": 0.06, "optB88-vdW": 0.11, "RPBE": 0.4, "range": "0.34 eV, 203% of their mean size (0.05 eV without RPBE)", "signs": "agree"}, "in_rev-vdW-DF2": {"bonded": "N to 1 Ir", "bonded_on_the_clean_face": "N to 1 Ir", "bonds_to_the_slab_Å": {"N2–Ir(s)": [1.9]}, "own_bonds_Å": {"N1–N2": 1.13}, "bader_charge_e": -0.28, "bader_charges_e": {"N1": -0.0, "N2": -0.28}, "work_function_eV": {"the_layer_alone": 4.14, "with_it": 4.37}, "wavenumbers_cm-1": "79 105 394 396 407 2088", "to_the_nearest_spectators_Å": ["N2–H(l) 2.56", "N1–H(l) 3.09", "N2–H(l) 3.66"], "structure_Å": "N1 0.00 0.00 2.96; N2 0.09 0.10 1.84; Ir(s) 0.21 0.23 -0.06; H(l) 2.38 1.17 2.21; H(l) -2.92 -0.64 2.18; H(l) -2.70 2.42 2.30"}, "run_times": ["a search for a fragment's layers with the learned potential PET-MAD (152 atoms): 3,305 s on 16 vCPUs (AMD EPYC).", "anneals by molecular dynamics, and relaxations with a learned potential, and not DFT (120 atoms): 92 s on one shared H100.", "relaxations with a learned potential, and not DFT, 2 runs (120 to 122 atoms): 1 to 2 s each on one shared H100.", "rev-vdW-DF2 relaxation of a slab in our DFT code, 10 runs (120 to 122 atoms): 120 to 354 s each on 16 vCPUs (AMD EPYC, Intel Xeon).", "rev-vdW-DF2 single point on a slab in our DFT code, with a search for lower electronic states, 4 runs (120 to 122 atoms): 62 to 510 s each on 16 vCPUs (AMD EPYC).", "a search for a fragment's poses with the learned potential PET-MAD (98 atoms): 188 s on 16 vCPUs (AMD EPYC).", "a search for a fragment's poses among spectators with the learned potential PET-MAD (122 atoms): 308 s on 16 vCPUs (AMD EPYC).", "r²SCAN+rVV10 single point on a slab in our DFT code, with a search for lower electronic states, 2 runs (120 to 122 atoms): 237 to 332 s each on 16 vCPUs (AMD EPYC).", "optB88-vdW single point on a slab in our DFT code, with a search for lower electronic states, 2 runs (120 to 122 atoms): 81 to 106 s each on 16 vCPUs (AMD EPYC, Intel Xeon).", "RPBE single point on a slab in our DFT code, with a search for lower electronic states, 2 runs (120 to 122 atoms): 95 to 234 s each on 16 vCPUs (AMD EPYC, Intel Xeon).", "rev-vdW-DF2 force constants of an adsorbate by finite differences in our DFT code (122 atoms): 679 s on 16 vCPUs (Intel Xeon)."]}